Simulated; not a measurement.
{"formula": "W2Mn5SiB2", "space_group": "P4/mbm", "property": "magnetic moments under pressure", "method": {"name": "r²SCAN, from cells of slightly less and more volume with the shape and atoms relaxed, at 0 K", "program": "dft", "known_error": "In our tests of r²SCAN on three strongly magnetic metals, the net moment's fall with pressure was within 12% of the measured one in two of them, but three times too small in YFe₂, and in 29 crystals whose d ln m/d ln V was 1 or more, another meta-GGA found no magnetic order in half, and typically differed by a factor of two in the rest."}, "notes": ["The values leave out spin–orbit coupling.", "The remaining notes are on the crystal's structure and ground state.", "r²SCAN can give a metal moments that are too large, or that the real one lacks, and can choose the wrong order."], "caution": "Some of these results are doubtful; see the notes after them.", "structure": {"cell": {"a": 8.506, "c": 2.933}, "sites": [["W", "4g", 0.1767, 0.6767, 0], ["Mn", "2c", 0, 0.5, 0.5], ["Mn", "8j", 0.0635, 0.2139, 0.5], ["Si", "2a", 0, 0, 0], ["B", "4g", 0.3757, 0.8757, 0]], "relaxed_in": "r²SCAN", "starting_structure": "a calculated one from the Alexandria database"}, "values": {"log_moment_slope_with_log_volume": 4.51, "hydrostatic_bulk_modulus_GPa": 268}, "ground_state": {"method": "r²SCAN", "program": "dft", "energy_above_hull_meV_per_atom": 148, "magnetic_order": "antiferromagnetic", "kind_of_order_is_decided_in_this_method": false}, "notes_on_the_results": {"notes": ["With 2% less and more volume (steps of 0.02 in ln V), and the shape and atoms relaxed, in the same magnetic order, the pressure changes by +5.70 and −5.03 GPa, which is a bulk modulus of 268 GPa. Each 1% of volume changes a by 0.28% and c by 0.45%.", "The integral of the spin density's size, which is 0.61 μB per atom, changes by −8.39% when squeezed and by +9.66% when stretched, so d ln m/d ln V is 4.51.", "Its elastic constants didn't settle whether the structure is mechanically stable, and these results are for it with its symmetry kept.", "The remaining notes are on the crystal's structure and ground state.", "The magnetic order is undecided, since the lowest states are too close to rank with confidence."]}, "run_times": {"this_property": ["r²SCAN relaxation in a fixed cell, 7 runs (40 atoms, 192 k-points, spin-polarised): from 43 s (1 step) to 3.5 min (3 steps) on 16 vCPUs, summing to 16 min."]}}